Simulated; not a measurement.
{"formula": "DyCuS2", "space_group": "Pnma", "property": "effective masses", "method": {"name": "r²SCAN without spin–orbit coupling or phonons, as the bare bands' conductivity masses, averaged over each edge's carriers at 300 K", "program": "Our DFT code and BoltzTraP2 26.3.1", "known_error": "We have no test with 4f electrons in the core, and in our tests against HSE06 with spin–orbit coupling, r²SCAN's mean masses were 8% off for the electrons of 12 semiconductors and 13% off for the holes of nine, which were mostly too light."}, "notes": ["A carrier's mass is the harmonic mean over directions.", "The distance to the next band is the least at one k-point, among the states within 0.1 eV of the edge.", "Real 4f levels, which are left out, can lie within the gap, and then take the place of a band edge.", "Coordinates of k are in the reciprocal axes of the conventional cell.", "The remaining notes are on the crystal's structure and ground state.", "Dy is calculated as trivalent, with its 4f electrons held in the core, so their moment and levels are left out. Its PAW file is pslibrary's, regenerated with an added f projector that was set by agreement with VASP.", "r²SCAN puts Cu's and Ag's filled d levels too high, so such a compound's gap is typically 0.6 to 1.1 eV too narrow, and can close."], "values": {"electron_mass_mₑ": 0.82, "electron_masses_by_direction_mₑ": {"along b": 0.33, "along c": 2.9, "along a": 3.7}, "electron_density_of_states_mass_mₑ": 2.3, "effective_density_of_conduction_states_at_300_K_per_cm3": 8.6e+19, "conduction_bottom_at": "near k = (0, 0, 0.3)", "distance_to_the_next_conduction_band_eV": 0.0, "hole_mass_mₑ": 1.1, "hole_masses_by_direction_mₑ": {"along b": 0.68, "along c": 1.4, "along a": 2.2}, "hole_density_of_states_mass_mₑ": 1.1, "effective_density_of_valence_states_at_300_K_per_cm3": 3e+19, "valence_top_at": "Γ", "distance_to_the_next_valence_band_eV": 0.01}, "structure": {"cell": {"a": 13.416, "b": 3.94, "c": 6.238}, "sites": [["Dy", "4c", 0.1342, 0.25, 0.0013], ["Cu", "4c", 0.4567, 0.25, 0.124], ["S", "4c", 0.2973, 0.25, 0.2565], ["S", "4c", 0.4607, 0.25, 0.7467]], "relaxed_in": "r²SCAN", "starting_structure": "a measured one from the Crystallography Open Database"}, "ground_state": {"method": "r²SCAN", "program": "our DFT code", "energy_above_hull_meV_per_atom": 0, "magnetic_order_without_4f_moments": "none"}, "run_times": {"this_property": ["Our DFT code, r²SCAN single point with band energies, 6 runs (16 atoms, 30 k-points): from 6 s (bands at 42 k-points) to 26 s (bands at 320 k-points) on 16 vCPUs (AMD EPYC), summing to 1.8 min.", "Our DFT code, r²SCAN single point with band energies (16 atoms, 30 k-points, bands at 1 k-point): 9 s on 4 vCPUs (AMD EPYC).", "BoltzTraP2, band interpolation and Boltzmann transport (16 atoms, 9 bands, 723 irreducible k-points): 18 s on 4 vCPUs (AMD EPYC).", "Together these used 30 vCPU-minutes."]}}